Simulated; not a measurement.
{"material": "amorphous La₀.₇Sc₀.₃O₁.₅ on InGaAs₂", "family": "amorphous insulators on silicon, germanium and other cubic channels", "design": {"channel": "InGaAs2", "host": "La", "guest": "Sc", "share": 0.3, "nitrogen": 0}, "what": "one cell of amorphous La₀.₇Sc₀.₃O₁.₅", "formula": "La28Sc12O60", "method": "Quenched from the melt with the learned potential PET-MAD, which also gave the vibrations, and relaxed with its cell in r²SCAN (our DFT code). The gap with vibrations is from one snapshot, so its difference from the gap at rest is noisy. A gap is at Γ. It passes over one filled level for every 20 anions, and up to as many empty ones that are spread over fewer than ten atoms. The optical permittivity is from r²SCAN in VASP.", "check_against_measurements": {"summary": "This method failed its check, against internal photoemission from one group on 12 channels and photoemission from seven groups on silicon. Between channels, a change in the insulator's conduction edge over the channel's valence edge was 0.68 eV off (root mean square), where 0.5 was allowed and predicting no change gives 0.70. A change of insulator was 0.69 eV off for electrons, against 0.64, and 0.87 for holes, against 0.92. Without silica, both were about twice as far off as predicting no change. Against internal photoemission, the conduction edges of insulators other than silica lay 0.5 eV too low on silicon, on average, and 0.5 eV too high on germanium. Barriers for holes were 0.7 eV too high on average, and Al₂O₃'s and HfO₂'s on silicon 0.9 to 2.3 eV too high. Nine of the alloy channels weren't compared, SiGe among them. The channel's gap, which the barrier for electrons subtracts, is unchecked, as are the density, the permittivity and the bonds.", "properties": {}}, "caveats": ["By our own rule, a cell is partly crystallised if its cations' strongest Bragg peak is over half a perfect crystal's. Glassy ones have 0.15 to 0.4 of it, and some lie between.", "The hybrid's gaps of these glasses can miss those of real films by about 2 eV either way. Silica's is 9.9 eV against a measured 8.9 (Afanas'ev and Stesmans, 2000)."], "quench_ps": 14.1, "partly_crystallised": false, "density_g_cm3": 5.522, "optical_permittivity_zz": 4.201, "gap_ev": {"r2scan": 3.962, "hse06": 4.971, "dielectric_dependent_pbe0": 5.619, "dielectric_dependent_pbe0_with_vibrations": 5.453}, "cations": {"La": {"anions_around": 6.5, "median_bond_angstrom": 2.463}, "Sc": {"anions_around": 5.417, "median_bond_angstrom": 2.1}}, "largest_force_left_ev_angstrom": 0.038, "structure_from_learned_potential": {"lattice_angstrom": [[11.715, 0.0, 0.0], [0.0, 11.715, 0.0], [0.0, 0.0, 11.715]], "sites_fractional": [["Sc", 0.7245, 0.4374, 0.828], ["Sc", 0.6486, 0.9236, 0.6653], ["O", 0.5807, 0.7735, 0.33], ["La", 0.1362, 0.0065, 0.6418], ["La", 0.8229, 0.6223, 0.0822], ["O", 0.4193, 0.2383, 0.7277], ["Sc", 0.6561, 0.6808, 0.7152], ["La", 0.1129, 0.0276, 0.0106], ["O", 0.4564, 0.3472, 0.111], ["O", 0.5786, 0.5813, 0.1042], ["La", 0.9317, 0.7485, 0.8341], ["O", 0.2623, 0.2878, 0.2871], ["Sc", 0.5744, 0.2045, 0.7957], ["La", 0.24, 0.3112, 0.635], ["O", 0.9689, 0.8969, 0.9654], ["O", 0.8147, 0.8722, 0.3649], ["O", 0.3936, 0.3235, 0.4921], ["Sc", 0.3623, 0.8489, 0.7755], ["O", 0.2766, 0.1478, 0.0148], ["O", 0.9415, 0.3439, 0.2775], ["La", 0.9159, 0.8032, 0.5215], ["La", 0.4588, 0.7892, 0.5003], ["Sc", 0.8078, 0.2287, 0.661], ["O", 0.6849, 0.2987, 0.1693], ["O", 0.122, 0.6456, 0.4904], ["O", 0.8716, 0.293, 0.5186], ["O", 0.0725, 0.3479, 0.9796], ["O", 0.4346, 0.1091, 0.2257], ["La", 0.8982, 0.2436, 0.1135], ["O", 0.1727, 0.1655, 0.7786], ["La", 0.2481, 0.34, 0.0964], ["O", 0.0947, 0.3898, 0.7375], ["La", 0.9493, 0.4823, 0.6305], ["O", 0.8108, 0.555, 0.2581], ["La", 0.6509, 0.9845, 0.3268], ["La", 0.5131, 0.4415, 0.6082], ["La", 0.268, 0.4954, 0.4084], ["Sc", 0.2103, 0.6558, 0.6507], ["O", 0.3425, 0.674, 0.3882], ["La", 0.1247, 0.5177, 0.8871], ["O", 0.7192, 0.0425, 0.9849], ["O", 0.0972, 0.4, 0.4806], ["Sc", 0.6128, 0.4162, 0.0674], ["La", 0.4356, 0.6224, 0.9405], ["La", 0.4311, 0.1041, 0.5372], ["La", 0.2518, 0.0827, 0.2926], ["O", 0.605, 0.4375, 0.4114], ["O", 0.2941, 0.6879, 0.8089], ["O", 0.949, 0.1388, 0.7059], ["O", 0.0562, 0.1244, 0.2012], ["O", 0.0358, 0.7394, 0.265], ["O", 0.3827, 0.7403, 0.1166], ["O", 0.978, 0.8858, 0.6984], ["O", 0.0514, 0.9521, 0.4357], ["O", 0.56, 0.9284, 0.1318], ["O", 0.5716, 0.9633, 0.5171], ["O", 0.2002, 0.1514, 0.5115], ["La", 0.1794, 0.6879, 0.1251], ["La", 0.5737, 0.1482, 0.0729], ["O", 0.0546, 0.6305, 0.7277], ["O", 0.5991, 0.1729, 0.4036], ["La", 0.4705, 0.2976, 0.3071], ["O", 0.6583, 0.3274, 0.6905], ["O", 0.8736, 0.6035, 0.4893], ["O", 0.3504, 0.0122, 0.6929], ["O", 0.579, 0.6217, 0.5709], ["Sc", 0.6413, 0.8879, 0.9688], ["Sc", 0.0243, 0.2557, 0.8275], ["O", 0.5783, 0.5465, 0.8038], ["O", 0.1712, 0.5273, 0.2346], ["O", 0.8143, 0.1028, 0.2587], ["O", 0.8693, 0.3451, 0.7744], ["O", 0.6181, 0.3063, 0.924], ["O", 0.7059, 0.7727, 0.0725], ["O", 0.8032, 0.5874, 0.7556], ["O", 0.9622, 0.1461, 0.9517], ["O", 0.693, 0.0928, 0.7136], ["O", 0.2611, 0.8137, 0.6112], ["La", 0.6933, 0.6219, 0.4037], ["La", 0.8562, 0.0186, 0.8433], ["O", 0.2636, 0.9457, 0.8897], ["O", 0.1966, 0.9144, 0.1745], ["O", 0.7369, 0.7958, 0.5967], ["O", 0.4801, 0.8246, 0.9223], ["La", 0.0369, 0.231, 0.4062], ["O", 0.3416, 0.9561, 0.4205], ["La", 0.9952, 0.5445, 0.3345], ["La", 0.1944, 0.8051, 0.3935], ["Sc", 0.3299, 0.1127, 0.8411], ["La", 0.9516, 0.9453, 0.2514], ["O", 0.7279, 0.8432, 0.8206], ["O", 0.016, 0.642, 0.9961], ["O", 0.2742, 0.5279, 0.0096], ["O", 0.7689, 0.462, 0.992], ["La", 0.746, 0.303, 0.3616], ["O", 0.5192, 0.8134, 0.6961], ["O", 0.4922, 0.0872, 0.9031], ["Sc", 0.5521, 0.7435, 0.1663], ["La", 0.376, 0.9355, 0.0637], ["O", 0.3069, 0.5135, 0.6167]]}, "structure_after_r2scan": {"lattice_angstrom": [[11.812, -0.1, -0.055], [-0.1, 11.604, -0.273], [-0.055, -0.273, 11.831]], "sites_fractional": [["Sc", 0.7253, 0.45, 0.8287], ["Sc", 0.6471, 0.9292, 0.6727], ["O", 0.5769, 0.7733, 0.3304], ["La", 0.1376, 0.0041, 0.6423], ["La", 0.8434, 0.6382, 0.0913], ["O", 0.4159, 0.2457, 0.7309], ["Sc", 0.6575, 0.6884, 0.7145], ["La", 0.1149, 0.0291, 0.012], ["O", 0.4662, 0.3492, 0.1165], ["O", 0.5698, 0.5861, 0.1018], ["La", 0.9345, 0.7489, 0.8355], ["O", 0.2656, 0.2933, 0.2841], ["Sc", 0.5717, 0.2176, 0.7961], ["La", 0.2391, 0.3072, 0.6316], ["O", 0.9627, 0.904, 0.9725], ["O", 0.8152, 0.8503, 0.3657], ["O", 0.3937, 0.3128, 0.4924], ["Sc", 0.3641, 0.8494, 0.7749], ["O", 0.2824, 0.1531, 0.0103], ["O", 0.9293, 0.3285, 0.2805], ["La", 0.9169, 0.7953, 0.5269], ["La", 0.459, 0.7865, 0.5013], ["Sc", 0.8047, 0.2307, 0.6682], ["O", 0.6888, 0.2913, 0.168], ["O", 0.1182, 0.6443, 0.4841], ["O", 0.8624, 0.2897, 0.5239], ["O", 0.1032, 0.3574, 0.9593], ["O", 0.4196, 0.1071, 0.2193], ["La", 0.8742, 0.2002, 0.1247], ["O", 0.1734, 0.1648, 0.7752], ["La", 0.2547, 0.3488, 0.0915], ["O", 0.0917, 0.3885, 0.7267], ["La", 0.9463, 0.479, 0.6276], ["O", 0.8026, 0.5465, 0.2499], ["La", 0.6558, 0.9788, 0.3327], ["La", 0.5136, 0.4457, 0.6058], ["La", 0.2595, 0.4847, 0.4047], ["Sc", 0.2087, 0.6549, 0.6432], ["O", 0.3388, 0.6664, 0.3851], ["La", 0.141, 0.5264, 0.8732], ["O", 0.7298, 0.0581, 0.0057], ["O", 0.0868, 0.3946, 0.4737], ["Sc", 0.6261, 0.4249, 0.0762], ["La", 0.4439, 0.6257, 0.9363], ["La", 0.4344, 0.1018, 0.5386], ["La", 0.245, 0.086, 0.2971], ["O", 0.6007, 0.4371, 0.4115], ["O", 0.296, 0.6869, 0.8032], ["O", 0.944, 0.1402, 0.7071], ["O", 0.0504, 0.1055, 0.2045], ["O", 0.0242, 0.7239, 0.2487], ["O", 0.3852, 0.744, 0.1145], ["O", 0.9819, 0.8877, 0.7064], ["O", 0.0481, 0.9345, 0.4388], ["O", 0.5628, 0.9324, 0.1362], ["O", 0.5743, 0.9634, 0.523], ["O", 0.1861, 0.1486, 0.5092], ["La", 0.1865, 0.6809, 0.1275], ["La", 0.5558, 0.1593, 0.0684], ["O", 0.0544, 0.6344, 0.7203], ["O", 0.5954, 0.1677, 0.3992], ["La", 0.4681, 0.2952, 0.3079], ["O", 0.6561, 0.3328, 0.6911], ["O", 0.8698, 0.5926, 0.4831], ["O", 0.3495, 0.0121, 0.6922], ["O", 0.5808, 0.6271, 0.5665], ["Sc", 0.6502, 0.8945, 0.9814], ["Sc", 0.0285, 0.2613, 0.8274], ["O", 0.579, 0.5541, 0.7951], ["O", 0.1669, 0.5179, 0.2285], ["O", 0.8203, 0.0915, 0.2838], ["O", 0.8681, 0.3517, 0.7796], ["O", 0.6161, 0.3222, 0.9267], ["O", 0.7138, 0.7778, 0.0799], ["O", 0.8031, 0.5945, 0.7517], ["O", 0.9704, 0.1537, 0.9533], ["O", 0.693, 0.0994, 0.7241], ["O", 0.265, 0.8102, 0.6072], ["La", 0.6928, 0.6241, 0.3975], ["La", 0.8565, 0.0247, 0.8452], ["O", 0.2676, 0.946, 0.8885], ["O", 0.1985, 0.9092, 0.1743], ["O", 0.7407, 0.8039, 0.6038], ["O", 0.489, 0.8278, 0.9258], ["La", 0.0166, 0.2174, 0.4105], ["O", 0.3393, 0.957, 0.4228], ["La", 0.9889, 0.5296, 0.3281], ["La", 0.1968, 0.7999, 0.3933], ["Sc", 0.3298, 0.116, 0.8406], ["La", 0.953, 0.9208, 0.2542], ["O", 0.7265, 0.8512, 0.8269], ["O", 0.0293, 0.6472, 0.9872], ["O", 0.2846, 0.5318, 0.0056], ["O", 0.7663, 0.4884, 0.9904], ["La", 0.7408, 0.3038, 0.3665], ["O", 0.5199, 0.8167, 0.6975], ["O", 0.4964, 0.0944, 0.8931], ["Sc", 0.5524, 0.7471, 0.1656], ["La", 0.3763, 0.9343, 0.0667], ["O", 0.3038, 0.5117, 0.6095]]}, "run_times": ["r²SCAN and HSE06 on the channel's crystal in our DFT code (8 atoms): 279 s on 16 vCPUs (AMD EPYC).", "melt, quench and vibrations of the glass with PET-MAD, 6 runs (100 atoms): 1,691 to 1,967 s each on 4 vCPUs (AMD EPYC).", "r²SCAN relaxation of the glass in our DFT code, 6 runs (100 atoms): 163 to 811 s each on 16 vCPUs (AMD EPYC, Intel Xeon).", "levels of the glass in our DFT code, once with HSE06 and twice with dielectric-dependent PBE0, 6 runs (100 atoms): 260 to 1,423 s each on 16 vCPUs (AMD EPYC, Intel Xeon).", "melt and quench of the insulator on the channel with PET-MAD, 10 runs (225 atoms): 645 to 1,132 s each on 16 vCPUs (AMD EPYC, Intel Xeon).", "r²SCAN relaxation of the stack in our DFT code, 10 runs (225 atoms): 244 to 1,208 s each on 16 vCPUs (AMD EPYC, Intel Xeon)."]}